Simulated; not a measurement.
{"formula": "Ba2Ti4O9F2", "space_group": "C2/m", "property": "Seebeck coefficient against doping and temperature", "of": {"carriers": "electrons"}, "method": {"name": "Boltzmann equation at a constant relaxation time, on r²SCAN's bands with spin–orbit coupling", "program": "The DFT code and BoltzTraP2 26.3.1", "known_error": "In our only tests with gaps over 1 eV in r²SCAN, on three oxides and TiCoSb, whose gaps reach 2.2 eV, it fell short of all 14 measured coefficients, typically by a third."}, "notes": ["BoltzTraP2 interpolated the bands from 214 k-points that symmetry leaves distinct, and misses further points near the edges by about 1 meV.", "Each mass is that of one parabolic band with as many electrons and the same conductivity or Seebeck coefficient.", "While one sign of carrier conducts, the coefficient depends on how the relaxation time changes with energy, and not on its length. The second set of values has scattering in proportion to the density of states, which in doped crystals missed measurements by more, nearly always falling short, and sometimes had the wrong sign.", "The highest power factor is sought among the dopings of 10¹⁷ to 10²¹ per cm³ that give the coefficient the carriers' own sign, and leave the Fermi level within 0.5 eV of the gap.", "Doping only moves the Fermi level in the static crystal's bands, which is crude at 10²¹ per cm³. Phonon drag and polarons are left out, and whether the crystal can be so doped or so heated isn't calculated.", "The remaining notes are on the crystal's structure and ground state.", "The gap in r²SCAN is typically 20 to 30% too narrow, by our tests."], "caution": "Some of these results are doubtful; see the notes after them.", "values": {"net_doping_per_cm3": [1e+18, 1e+19, 1e+20, 1e+21], "seebeck_coefficient_microvolt_per_K": {"300 K": [-688, -490, -291, -92], "600 K": [-733, -534, -335, -132], "900 K": [-760, -562, -363, -162]}, "seebeck_coefficient_with_scattering_by_density_of_states_microvolt_per_K": {"300 K": [-690, -492, -299, -122], "600 K": [-755, -557, -358, -154], "900 K": [-770, -572, -373, -164]}, "seebeck_coefficient_by_axis_microvolt_per_K": {"best conducting": {"300 K": [-696, -497, -299, -98], "600 K": [-738, -540, -341, -136], "900 K": [-762, -564, -364, -162]}, "second": {"300 K": [-637, -438, -239, -22], "600 K": [-675, -477, -278, -76], "900 K": [-732, -534, -338, -171]}, "third": {"300 K": [-645, -447, -247, -21], "600 K": [-682, -483, -284, -80], "900 K": [-740, -542, -344, -162]}}, "conductivity_over_relaxation_time_1e18_per_ohm_m_s": {"300 K": [0.0091, 0.091, 0.91, 8.4], "600 K": [0.0084, 0.084, 0.83, 7.9], "900 K": [0.0079, 0.079, 0.79, 7.5]}, "conductivity_over_relaxation_time_by_axis_1e18_per_ohm_m_s": {"best conducting": {"300 K": [0.024, 0.24, 2.4, 23], "600 K": [0.023, 0.23, 2.3, 22], "900 K": [0.022, 0.22, 2.2, 21]}, "second": {"300 K": [0.003, 0.03, 0.28, 1.5], "600 K": [0.0017, 0.017, 0.17, 1.1], "900 K": [0.0013, 0.013, 0.13, 1.0]}, "third": {"300 K": [0.00076, 0.0076, 0.073, 0.43], "600 K": [0.00047, 0.0046, 0.045, 0.29], "900 K": [0.00037, 0.0037, 0.036, 0.28]}}, "fermi_level_above_the_conduction_band_bottom_eV": {"300 K": [-0.15, -0.09, -0.03, 0.06], "600 K": [-0.34, -0.22, -0.1, 0.05], "900 K": [-0.54, -0.37, -0.18, 0.03]}, "conductivity_mass_in_electron_masses": {"300 K": [3.1, 3.1, 3.1, 3.4], "600 K": [3.4, 3.4, 3.4, 3.6], "900 K": [3.6, 3.6, 3.6, 3.7]}, "seebeck_mass_in_electron_masses": {"300 K": [4.5, 4.5, 4.4, 3.3], "600 K": [3.2, 3.2, 3.1, 2.6], "900 K": [2.6, 2.6, 2.6, 2.3]}, "highest_power_factor_over_relaxation_time_1e10_W_per_m_K2_s": {"300 K": 10, "600 K": 15, "900 K": 20}, "doping_at_that_power_factor_per_cm3": {"300 K": 4e+20, "600 K": 6e+20, "900 K": 8e+20}, "seebeck_coefficient_at_that_power_factor_microvolt_per_K": {"300 K": -179, "600 K": -184, "900 K": -182}, "gap_of_these_bands_eV": 2.92}, "structure": {"cell": {"a": 14.779, "b": 3.906, "c": 10.372, "beta": 133.64}, "sites": [["Ba", "4i", 0.4267, 0, 0.1461], ["Ti", "4i", 0.1182, 0, 0.5467], ["Ti", "4i", 0.1665, 0, 0.2333], ["O", "2a", 0, 0, 0], ["O", "4i", 0.0618, 0, 0.6602], ["O", "4i", 0.1194, 0, 0.35], ["O", "4i", 0.3045, 0, 0.7565], ["O", "4i", 0.3536, 0, 0.4359], ["F", "4i", 0.2154, 0, 0.0759]], "relaxed_in": "r²SCAN", "starting_structure": "a guess, made by putting other elements into another crystal's structure, and relaxing or resizing it with learned potentials"}, "ground_state": {"method": "r²SCAN", "program": "dft", "energy_above_hull_meV_per_atom": 2, "magnetic_order": "none"}, "notes_on_the_results": {"notes": ["The bands have a gap of 2.92 eV, against a gap of 2.92 eV without spin–orbit coupling.", "Within 0.3 eV of their bottom, the conduction bands have minima at the zone-boundary point k = (1, 0, −0.5) (one valley) and at Γ (one valley, 0.27 eV higher). Here k is in the reciprocal axes of the conventional cell. Valleys with a barrier of under 15 meV between them count as one.", "The values without an axis are for grains of all orientations side by side. In so low a symmetry the axes are the conductivity's principal ones, which are found anew at each doping and temperature. It can conduct under 5% as well along the second and along the third as it does at best, so the coefficient there is of little use."]}, "run_times": {"this_property": ["r²SCAN+SOC single point with band energies, 2 runs (17 atoms, 48 k-points): 19 s (bands at 55 k-points) and 55 s (bands at 199 k-points) on 16 vCPUs (AMD EPYC).", "BoltzTraP2, band interpolation and Boltzmann transport (17 atoms, 16 bands, 214 irreducible k-points): 7 s on 4 vCPUs (Intel Xeon).", "BoltzTraP2, band interpolation and search for valleys (17 atoms, 16 bands, 214 irreducible k-points): 3 s on 4 vCPUs (Intel Xeon).", "Together these used 20 vCPU-minutes."]}}